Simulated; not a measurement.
{"formula": "Co5Ni", "space_group": "Cmmm", "property": "magnetocrystalline anisotropy and orbital moments", "method": {"name": "r²SCAN with spin–orbit coupling, in the projected form, by second variation, summed by tetrahedra", "program": "dft", "known_error": "On 20 ferromagnetic metals in our tests, given their measured structures and orders, it had the measured easy direction for 16 and the anisotropy constant within a factor of two for 10, but another order can reverse its sign. r²SCAN has no unique form for spins that can tilt. On 60 random magnets with small cells, in the DFT code but with smearing, older PAW data and coarser k-meshes, the spin–orbit part in its multicollinear form, which we trust less, differed from the projected form's by a median of 21%, and had the other sign for 6. In the projected form, second variation came within 10% of self-consistent runs for 56 of the 58 of those that had both."}, "notes": ["The anisotropy field is 2K/M, the magnetic hardness is √(K/μ₀M²), and the bound on the energy product is for a coercivity as large as that field.", "The anisotropy is for 0 K, and includes the dipolar energy. We haven't tested the orbital moments against measurements.", "An element's sites are numbered as they come in the structure.", "The remaining notes are on the crystal's structure and ground state.", "r²SCAN puts the magnetic metals Cr, Fe and Co too low in energy beside many of their compounds, so one that has been made can seem unstable, most of all where that element is among its competing phases.", "r²SCAN can give a metal moments that are too large, or that the real one lacks, and can choose the wrong order."], "values": {"anisotropy_constant_MJ_per_m3": 0.27, "anisotropy_energy_meV_per_magnetic_atom": 0.018, "easy_axis": "b", "hard_axis": "c", "direction_is_clear_of_the_k_point_error": true, "anisotropy_field_T": 0.37, "magnetic_hardness_parameter": 0.32, "bound_on_the_energy_product_kJ_per_m3": 423, "spin_magnetisation_T": 1.81, "orbital_moments_μB": {"spins along b": {"Co1": 0.076, "Co2": 0.079, "Co3": 0.078, "Ni": 0.045}, "spins along a": {"Co1": 0.078, "Co2": 0.076, "Co3": 0.074, "Ni": 0.041}}}, "structure": {"cell": {"a": 3.504, "b": 10.471, "c": 3.518}, "sites": [["Co", "2a", 0, 0, 0], ["Co", "4i", 0, 0.3336, 0], ["Co", "4j", 0, 0.1668, 0.5], ["Ni", "2c", 0.5, 0, 0.5]], "relaxed_in": "r²SCAN", "starting_structure": "a calculated one from the Alexandria database"}, "ground_state": {"method": "r²SCAN", "program": "dft", "energy_above_hull_meV_per_atom": 20, "magnetic_order": "ferromagnetic"}, "notes_on_the_results": {"notes": ["Spin–orbit coupling is added to the collinear state by second variation. In r²SCAN the spin moments within atomic spheres are Co1 1.99, Co2 1.98, Co3 1.96, Ni 0.76 μB. The magnetic atoms are taken to be those of Co1, Co2, Co3 and Ni.", "The easiest direction is b. Spins along a cost 0.0178 meV per magnetic atom more, and along c, the hardest, 0.0227. The barrier between the first two is K = 0.266 MJ/m³, to within about 0.032 from the k-points and how they are summed.", "In meV per magnetic atom, the energy along a less that along b is made of +0.0169 from spin–orbit coupling in second variation with smearing, +0.0015 from removing the smearing and −0.0005 from the dipolar fields between the atoms (without a sample's shape). Half the change in each element's spin–orbit energy is Co +0.0273, Ni −0.0107. That splits what two elements cause together equally between them, and would add up to the first part if second order were exact.", "Orbital moments are means over a site's atoms, projected on orthogonalised (Löwdin) atomic orbitals, in second variation, and positive where parallel to the atom's spin.", "The dipolar part is summed over the spin density of the run without spin–orbit coupling. It leaves out each atom's field on itself, taking an atom to be all the points that lie nearest to it.", "In its projected form, r²SCAN sees the spin density only along the direction that is being tested, so a tilt of the spins away from that direction has no exchange field.", "The finest k-mesh has 4,608 points. The directions' energies are summed on it by tetrahedra, which have no smearing but converge more slowly with the k-mesh. The density, the spin and orbital moments and the elements' shares have a Gaussian smearing of 0.1 eV. The PAW data and the cutoff, of 561 eV, are the defaults of the DFT code."]}, "run_times": {"this_property": ["r²SCAN single point (6 atoms, 576 k-points, spin-polarised): 41 s on 4 vCPUs (Intel Xeon).", "NumPy and SciPy, dipolar sum over the spin density: 5 s on 4 vCPUs (Intel Xeon).", "r²SCAN single point with force-theorem magnetic anisotropy, continued from the converged state (6 atoms, 576 k-points, 4,608-point k-mesh for the non-self-consistent bands, spin-polarised): 5.5 min on 4 vCPUs (Intel Xeon).", "Together these used 25 vCPU-minutes."]}}